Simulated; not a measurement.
{"formula": "V6PdSn", "space_group": "Pm-3", "property": "electric field gradients and quadrupole couplings", "method": {"name": "r²SCAN", "program": "our DFT code", "known_error": "In our tests on 74 crystals, none a known magnet or with a U, 83 quadrupole couplings lay typically 10% from the measured ones, but small ones can be far off, and in four salts with nearly degenerate d orbitals Fe's Mössbauer splittings were mostly 1.6 to 3 times too large."}, "notes": ["The gradients are for atoms at rest. Vzz is the tensor's principal value of largest size. A coupling is the size of eQVzz/h, for the isotope's tabulated quadrupole moment Q (Stone, IAEA, INDC(NDS)-0833, 2021).", "Spin–orbit coupling is left out, which can move the gradients at and beside Sn. In our tests it moved some heavy elements' by next to nothing, and Bi's in Bi₂Se₃ by over half.", "The gradient at Pd is what is left of large parts that cancel. In our repeats of gradients over 0.3 × 10²¹ V/m² that passed our other checks, our DFT code's and VASP's sizes differed by over a quarter at 3 of 36 sites of Pd and 12 of 55 of Pt.", "The gradients are those of the magnetic state, whose order, uneven filling of the orbitals or slight distortion can give a site a gradient or an asymmetry that the structure's symmetry forbids. Where it makes a site's atoms differ, the largest is given. An NQR line leaves out the hyperfine field of that order, which would split it.", "The remaining notes are on the crystal's structure and ground state.", "r²SCAN can give a metal moments that are too large, or that the real one lacks, and can choose the wrong order."], "caution": "Some of these results are doubtful; see the notes after them.", "values": {"sites": {"V": {"Vzz_1e21_V_per_m2": 1.68, "asymmetry": 0.79, "Vzz_axis": "at 88° to its shortest bond (to V)", "isotope": "51V", "quadrupole_coupling_size_MHz": 2.11, "highest_NQR_line_MHz": 0.421}, "Pd": {"Vzz_1e21_V_per_m2": 2.18, "asymmetry": 0.0, "isotope": "105Pd", "quadrupole_coupling_size_MHz": 34.7, "highest_NQR_line_MHz": 10.4}, "Sn": {"Vzz_1e21_V_per_m2": 1.49, "asymmetry": 0.0}}}, "structure": {"cell": {"a": 4.907}, "sites": [["V", "6f", 0.2428, 0, 0.5], ["Pd", "1a", 0, 0, 0], ["Sn", "1b", 0.5, 0.5, 0.5]], "relaxed_in": "r²SCAN", "starting_structure": "a calculated one from the Open Quantum Materials Database"}, "ground_state": {"method": "r²SCAN", "program": "our DFT code", "energy_above_hull_meV_per_atom": 57, "magnetic_order": "antiferromagnetic"}, "notes_on_the_results": {"notes": ["By Löwdin's projections, V's d orbitals hold 3.98 electrons, and dxy + dx²−y² − (dxz + dyz)/2 − dz² is +0.13, with z along the axis of Vzz. These counts move charge from anions to cations, so they compare only between sites with like neighbours, and to about 0.03 electron. A positive imbalance makes Vzz more positive, but uneven p orbitals, which aren't counted, often outweigh it.", "At Pd and Sn, a coarser mesh of k-points may change the gradient by up to a quarter, or by 0.04 × 10²¹ V/m² where it is small.", "The remaining notes are on the crystal's structure and ground state.", "In its magnetic order, a distortion strains the crystal by up to 1.3% and shifts atoms by up to 0.03 Å, which is averaged out in the structure that is given."]}, "run_times": {"this_property": ["Our DFT code, r²SCAN single point with electric field gradients, 2 runs (8 atoms, spin-polarised): 87 s (1,458 k-points) and 3.5 min (3,456 k-points) on 16 vCPUs (AMD EPYC).", "Our DFT code, r²SCAN single point (8 atoms, 686 k-points, spin-polarised): 73 s on 16 vCPUs (AMD EPYC).", "Together these used 99 vCPU-minutes."]}}